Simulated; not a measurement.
{"formula": "LiGaSi2O6", "space_group": "C2/c", "property": "point defect", "of": {"defect": "Mg on Ga's site"}, "method": {"name": "HSE06 supercell at one k-point, with the atoms held where r²SCAN left them after a search in PBEsol, and corrected for its size", "program": "VASP 6.6.1, with our DFT code for the band gap and the permittivities, and pydefect 0.10.1 for the correction", "known_error": "Only two deep acceptors' levels were checked, which were 0.06 and 0.13 eV deeper than measured; it binds localised holes less deeply than our study in r²SCAN, by up to 2 eV in the widest gaps."}, "notes": ["Charges from +1 to −1 were calculated, in a supercell of 80 atoms whose images lie 9.6 Å apart. There, at one mean-value k-point, away from Γ, VASP relaxed eight defect structures with PBEsol, and then, with r²SCAN, the best at each charge that the defect held. A relaxation stops, often at its first step in the second functional, once it is predicted to gain under 4 meV more in the first or 8 meV in the second, and that gain is counted. One that runs out of steps may have up to 50 meV left. The size correction (after Kumagai and Oba) uses a static permittivity of 7.3 to 9.6 by axis.", "Only the nearest neighbours are listed, so longer bonds may be left out.", "The remaining notes are on the crystal's structure and ground state.", "The gap in r²SCAN is typically 20 to 30% too narrow, by our tests."], "caution": "Some of these results are doubtful; see the notes after them.", "values": {"host_band_gap_eV": 6.51, "stable_charges": [0, -1], "further_charges_may_be_stable": true, "transition_levels": [{"charges": "0/-1", "above_valence_band_eV": 0.96, "below_conduction_band_eV": 5.56}]}, "structure": {"cell": {"a": 9.563, "b": 8.594, "c": 5.274, "beta": 110.34}, "sites": [["Li", "4e", 0, 0.243, 0.25], ["Ga", "4e", 0, 0.5987, 0.25], ["Si", "8f", 0.2026, 0.0912, 0.7383], ["O", "8f", 0.114, 0.4159, 0.1444], ["O", "8f", 0.133, 0.2616, 0.6707], ["O", "8f", 0.1432, -0.0034, 0.4537]], "relaxed_in": "r²SCAN", "starting_structure": "a measured one from the Crystallography Open Database"}, "ground_state": {"method": "r²SCAN", "program": "our DFT code", "energy_above_hull_meV_per_atom": 13, "magnetic_order": "none"}, "notes_on_the_results": {"notes": ["The perfect crystal gains by a distortion that a defect or a carrier set off in another calculation, so it is probably unstable at 0 K, and these numbers are for the undistorted form.", "VASP then ran HSE06 on two of the defect's structures and on the perfect cell, with the atoms held. Those are the states that were stable in r²SCAN or might become so, and the hybrid hasn't tested any other charge. The valence-band top is the perfect cell's highest level, moved by r²SCAN's step from its k-point to the true top, and the gap of 6.5 eV is HSE06's by our DFT code.", "As the Fermi level rises through the gap, the defect's charge goes from 0 to −1. (0/−1) lies 0.96 eV above the valence-band top and 5.56 eV below the conduction-band bottom. No positive state was found to be stable in the gap (but no starting structure put a second hole into the first one's distortion).", "Counting from the valence-band top, the study from r²SCAN's energies, in the same gap, has (0/−1) at 1.91 eV. That study's energy at a charge of 0 isn't plain r²SCAN's, whose self-interaction tends to spread a carrier. The trapped hole's energy is taken from its orbital, as calculated in the same structure without that carrier.", "At a charge of −1, it has 6 O at 1.97 to 2.16 Å, where Ga had 6 O at 1.90 to 2.09 Å. At a charge of 0, with one unpaired electron and 74% of the atoms' spin on one O, it has 6 O at 1.95 to 2.08 Å, where Ga had 6 O at 1.90 to 2.09 Å.", "With self-interaction taken out, the study in r²SCAN traps a hole 1.91 eV from the valence-band top, at a charge of 0. Methods can differ by half an eV or more on such a carrier, even on one structure.", "HSE06 often makes so wide a gap too narrow, by a few tenths of an eV or, in the widest, by over 2 eV, so levels may lie further from one edge or both than is given, and one just inside the true gap may be missed.", "Another form of this crystal is 1 meV per atom lower, so this one may be unstable to a distortion that this supercell can't hold."]}, "run_times": {"this_property": ["Our DFT code, r²SCAN single point (20 atoms, 48 k-points): 9 s on 4 vCPUs (AMD EPYC).", "Our DFT code, HSE06 single point with band energies (20 atoms, 30 k-points, bands at 1 k-point): 46 s on 16 vCPUs (AMD EPYC).", "Our DFT code, r²SCAN single point with band energies (20 atoms, 96 k-points, bands at 4 k-points): 13 s on 4 vCPUs (AMD EPYC).", "Our DFT code, r²SCAN DFPT Γ-point phonons, permittivity and Born charges with their ground state (20 atoms, 48 k-points, further k-points of its own for the field's response): 27 s on 16 vCPUs (AMD EPYC).", "pydefect, finite-size charge corrections, 16 runs: 2 to 3 s each on 4 vCPUs (AMD EPYC), summing to 36 s.", "Its runs, timed or not, include those on the perfect crystal, and the semilocal search for the defect's structures."]}}